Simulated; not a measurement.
{"formula": "HgZnS2", "space_group": "Pmn2_1", "property": "band gap", "method": {"name": "HSE06, without phonons or spin–orbit coupling, but for the values that name the coupling", "program": "dft", "known_error": "In our tests on 150 semiconductors to which it gave 1 to 4 eV, HSE06 missed the measured gap by 0.3 eV on average, and was up to about 1 eV too narrow in ionic ones."}, "notes": ["The change that spin–orbit coupling makes to the gap is from HSE06 made self-consistent with it."], "values": {"band_gap_eV": 1.48, "gap_type": "direct", "valence_top_at": "Γ", "conduction_bottom_at": "Γ", "least_direct_gap_eV": 1.48, "band_gap_with_spin_orbit_eV": 1.48, "least_direct_gap_with_spin_orbit_eV": 1.48}, "structure": {"cell": {"a": 3.959, "b": 8.032, "c": 5.66}, "sites": [["Hg", "2a", 0, 0.1402, 0], ["Zn", "2a", 0, 0.6165, 0.0062], ["S", "2a", 0, 0.3956, 0.7342], ["S", "2a", 0, 0.8606, 0.7869]], "relaxed_in": "r²SCAN", "starting_structure": "a calculated one from the Alexandria database"}, "ground_state": {"method": "r²SCAN", "program": "dft", "energy_above_hull_meV_per_atom": 31, "band_gap_eV": 0.87, "band_gap_with_spin_orbit_eV": 0.86, "magnetic_order": "none"}, "run_times": {"this_property": ["HSE06 single point with band energies (8 atoms, 108 k-points, bands at 1 k-point): 37 s on 16 vCPUs (AMD EPYC).", "HSE06 single point (8 atoms, 30 k-points): 10 s on 16 vCPUs (AMD EPYC).", "HSE06+SOC single point (8 atoms, 30 k-points): 40 s on 16 vCPUs (AMD EPYC).", "Together these used 23 vCPU-minutes."]}}